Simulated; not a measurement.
{"formula": "Sr9Cu2Zn4O14", "space_group": "C2/m", "property": "point defect", "of": {"defect": "F on O's site", "site": ["O", "4i", 0.0811, 0, 0.5906]}, "method": {"name": "HSE06 supercell at one k-point, with the atoms held where r²SCAN left them after a search in PBEsol, and corrected for its size", "program": "VASP 6.6.1, with our DFT code for the band gap and the permittivities, and pydefect 0.10.1 for the correction"}, "notes": ["Only the nearest neighbours are listed, so longer bonds may be left out.", "The remaining notes are on the crystal's structure and ground state.", "r²SCAN binds monovalent Cu in oxides too weakly against divalent Cu and the metal, by about 0.1 eV for each Cu atom in our test against measurement. So it makes Cu₂O unstable against CuO and Cu, though the real one is stable.", "r²SCAN puts Cu's and Ag's filled d levels too high, so such a compound's gap is typically 0.8 to 1.5 eV too narrow, and can close."], "caution": "Some of these results are doubtful; see the notes after them.", "structure": {"cell": {"a": 22.109, "b": 3.614, "c": 11.298, "beta": 98.62}, "sites": [["Sr", "2a", 0, 0, 0], ["Sr", "4i", 0.0096, 0, 0.3087], ["Sr", "4i", 0.1866, 0, 0.3977], ["Sr", "4i", 0.1862, 0, 0.7251], ["Sr", "4i", 0.1934, 0, 0.0703], ["Cu", "4i", 0.3933, 0, 0.1238], ["Zn", "4i", 0.3899, 0, 0.7972], ["Zn", "4i", 0.3975, 0, 0.4616], ["O", "4i", 0.0811, 0, 0.5906], ["O", "4i", 0.0936, 0, 0.1437], ["O", "4i", 0.2974, 0, 0.7689], ["O", "4i", 0.3033, 0, 0.4297], ["O", "4i", 0.3095, 0, 0.0986], ["O", "4i", 0.4114, 0, 0.6355], ["O", "4i", 0.4748, 0, 0.1497]], "relaxed_in": "r²SCAN", "starting_structure": "a measured one from the Crystallography Open Database"}, "values": {"host_band_gap_eV": 3.63, "stable_charges": null, "transition_levels": [{"charges": "+1/-1", "above_valence_band_eV": null, "below_conduction_band_eV": null}]}, "ground_state": {"method": "r²SCAN", "program": "our DFT code", "energy_above_hull_meV_per_atom": 2, "magnetic_order": "none"}, "notes_on_the_results": {"notes": ["Charges from +1 to −1 were calculated, in a supercell of 87 atoms whose images lie 10.8 Å apart. There, at one mean-value k-point, away from Γ, VASP relaxed 13 defect structures with PBEsol, and then, with r²SCAN, the best at each charge that the defect held. A relaxation stops, often at its first step in the second functional, once it is predicted to gain under 4 meV more in the first or 8 meV in the second, and that gain is counted. One that runs out of steps may have up to 50 meV left. The size correction (after Kumagai and Oba) uses a static permittivity of 12.0 to 13.2 by axis. Of three sites it is on the one that is lowest at a charge of +1, by 0.19 and 0.83 eV in PBEsol. Its other charges were started only there, and on another site its levels may differ. Of the seven sites that O has, only three were calculated.", "VASP then ran HSE06 on three of the defect's structures and on the perfect cell, with the atoms held. Those are the states that were stable in r²SCAN or might become so, and the hybrid hasn't tested any other charge. The valence-band top is the perfect cell's highest level, moved by r²SCAN's step from its k-point to the true top, and the gap of 3.6 eV is HSE06's by our DFT code.", "As the Fermi level rises through the gap, the defect's charge seems to go from +1 to −1. (+1/−1) isn't settled: at a charge of 0, the study in r²SCAN, with self-interaction taken out, traps its electron, and the hybrid binds it less than that study does, and by under 0.6 eV if at all, on a structure from that study. Whatever that state's energy, the charges +1 and −1 cross 3.26 eV above the valence-band top and 0.37 eV below the conduction-band bottom, so the donor level is at least that deep. The charge of −1 may not be stable at all, since the state at a charge of 0 may lie lower.", "Counting from the valence-band top, the study from r²SCAN's energies, in the same gap, has (+1/0) at 2.94 eV; (0/−1) unsettled at 3.36 eV. That study's energy at a charge of 0 isn't plain r²SCAN's, whose self-interaction tends to spread a carrier. The trapped electron's energy is taken from its orbital, as calculated in the same structure without that carrier. Not all of that study's levels are settled.", "At a charge of +1, it has 2 Zn at 2.25 Å and 2 Sr at 2.49 to 2.62 Å, where O had 2 Zn at 1.98 Å and 2 Sr at 2.45 to 2.58 Å. At a charge of −1, it has 1 Zn at 1.97 Å, 2 Sr at 2.43 to 2.48 Å and 1 Cu at 2.49 Å, where O had 2 Zn at 1.98 Å and 2 Sr at 2.45 to 2.58 Å (of which 1 Zn is now 3.26 Å away), and lies 1.5 Å off the site.", "With self-interaction taken out, the study in r²SCAN traps an electron 0.69 eV from the conduction-band bottom, at a charge of 0. Methods can differ by half an eV or more on such a carrier, even on one structure.", "These further numbers aren't settled. A state at a charge of 0 isn't counted, since a carrier is bound less than in r²SCAN with its self-interaction taken out. If it is counted, then by HSE06's own states, at +1, 0 and −1, the metastable (+1/0) lies 0.29 eV below the conduction-band bottom.", "HSE06 often makes so wide a gap too narrow, by a few tenths of an eV or, in the widest, by over 2 eV, so levels may lie further from one edge or both than is given, and one just inside the true gap may be missed."], "on_the_method": {"known_error": "Twenty donors' levels were 0.13 eV from measured ones on average, but the eight deeper than 0.1 eV were 0.3 off and the worst 1.2."}}, "run_times": {"this_property": ["Our DFT code, r²SCAN single point (29 atoms, 40 k-points): 28 s on 4 vCPUs (AMD EPYC).", "Our DFT code, HSE06 single point with band energies (29 atoms, 40 k-points, bands at 2 k-points): 4.3 min on 32 vCPUs (AMD EPYC).", "Our DFT code, r²SCAN single point with band energies (29 atoms, 60 k-points, bands at 4 k-points): 11 s on 16 vCPUs (AMD EPYC).", "Our DFT code, r²SCAN DFPT Γ-point phonons, permittivity and Born charges with their ground state (29 atoms, 40 k-points, further k-points of its own for the field's response): 3.1 min on 16 vCPUs (AMD EPYC).", "pydefect, finite-size charge corrections, 18 runs: 2 to 6 s each on 4 vCPUs, summing to 51 s.", "Its runs, timed or not, include those on the perfect crystal, and the semilocal search for the defect's structures."]}}